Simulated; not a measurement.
{"formula": "Mg3FeO4", "space_group": "Fmmm", "property": "relaxed structure and formation energy", "method": {"name": "r²SCAN+U (U = 2.5 eV on Fe)", "program": "dft", "known_error": "On oxides and halides with a U in our tests, it missed measured formation enthalpies by 0.03 eV per atom and volumes by 1% on average. Its competing phases and elements may have used any of our builds. Put on one zero, their energies agreed within 0.13 meV per atom in nine of ten, but about one magnetic run in fifty ended in another state."}, "notes": ["A learned potential took the relaxation's first steps, and DFT finished it. No distortion of lower symmetry was looked for, except any that an order of spins or orbitals brings, so the crystal may be unstable against one.", "The hull is built from a list of measured and predicted phases of these elements, in the same method. Most of those were relaxed by a learned potential and then loosely by DFT, which in a few left the potential's cell as it was.", "The energies of the metals with a U, and of O₂, F₂ and Cl₂, each have a shift that is fitted to measured formation enthalpies.", "A label such as Mg1 counts that element's sites, in the structure's order.", "The formation energy is relative to hcp Mg, Fe's fitted energy and O₂'s fitted energy.", "Its gap is called direct or indirect in the zone of the magnetic cell, which is twice as large as the crystal's primitive cell and folds its bands.", "In our tests on oxides, the gap in r²SCAN with a U missed measured ones by 0.5 eV on average, and was about as often too wide as too narrow.", "r²SCAN+U can choose the wrong magnetic order, or give one to a crystal that really has none.", "With a U, an order of the d orbitals can distort a crystal far more than it really does."], "caution": "Some of these results are doubtful; see the notes after them.", "structure": {"cell": {"a": 5.96, "b": 6.007, "c": 8.554}, "sites": [["Mg", "4a", 0, 0, 0], ["Mg", "8f", 0.25, 0.25, 0.25], ["Fe", "4b", 0, 0, 0.5], ["O", "8e", 0.25, 0.25, 0], ["O", "8i", 0, 0, 0.2418]], "relaxed_in": "r²SCAN+U (U = 2.5 eV on Fe)", "before_relaxation": {"source": "a calculated one from the Alexandria database", "space_group": "I4/mmm", "cell": {"a": 4.28, "c": 8.643}, "sites": [["Mg", "2a", 0, 0, 0], ["Mg", "4d", 0, 0.5, 0.25], ["Fe", "2b", 0, 0, 0.5], ["O", "4c", 0, 0.5, 0], ["O", "4e", 0, 0, 0.2424]]}}, "values": {"formation_energy_eV_per_atom": -2.633, "energy_above_hull_meV_per_atom": 14, "band_gap_eV": 2.92, "gap_is_direct": true, "least_direct_gap_eV": 2.92, "density_g_per_cm3": 4.18, "volume_Å3_per_atom": 9.57, "magnetic_order": "antiferromagnetic", "kind_of_order_is_decided_in_this_method": true, "net_moment_μB_per_formula_unit": 0.0, "dimensions_of_bonding": 3, "is_polar": false, "nearest_neighbours_Å": {"Mg–O": 2.07, "Fe–O": 2.12}, "neighbours": {"Mg1": "6 O (2 at 2.07 and 4 at 2.12 Å) [MgO₆ octahedron]", "Mg2": "6 O (4 at 2.12 and 2 at 2.14 Å) [MgO₆ octahedron]", "Fe": "6 O (4 at 2.12 and 2 at 2.21 Å) [FeO₆ octahedron]", "O1": "4 Mg (2 at 2.12 and 2 at 2.14 Å) and 2 Fe at 2.12 Å", "O2": "5 Mg (1 at 2.07 and 4 at 2.12 Å) and 1 Fe at 2.21 Å"}, "shortest_distances_of_other_pairs_Å": {"Mg–Mg": 2.98, "Mg–Fe": 2.98}, "lowest_mixture_of_other_formulas": [{"formula": "MgO", "space_group": "Fm-3m", "share_of_atoms": 0.667, "formation_energy_eV_per_atom": -3.047, "structure_is_from": "the Materials Project"}, {"formula": "MgFe2O4", "space_group": "P4_122", "share_of_atoms": 0.292, "formation_energy_eV_per_atom": -2.111, "structure_is_from": "the Materials Project"}, {"formula": "Fe", "share_of_atoms": 0.042}], "energy_above_that_mixture_meV_per_atom": 14}, "notes_on_the_results": {"notes": ["The crystal's structure is within 0.1 Å of space group I4/mmm.", "The crystal's relaxation began in space group I4/mmm with 8 atoms in the primitive cell, and didn't keep that symmetry.", "Through its 6 O, Mg1 shares edges with 8 Mg and 4 Fe, and corners with 4 Mg (Mg–O–Mg 180°) and 2 Fe. Through its 6 O, Mg2 shares edges with 8 Mg and 4 Fe, and corners with 6 Mg (Mg–O–Mg 176 to 180°). Through its 6 O, Fe shares edges with 12 Mg, and corners with 2 Mg and 4 Fe (Fe–O–Fe 180°).", "Another structure of this formula, one from the Materials Project in space group C2/m, lies 2 meV per atom below the crystal, which counts as a tie, and has nearly the same volume.", "The lowest calculated mixture of competing phases rests on the fitted energy of Fe, with which that metal's compounds are usually off by 0.1 eV for each of its atoms, and seldom by over 0.3. Alloys and other metal-rich compounds of Fe are left out in r²SCAN+U, and one of them might lower the mixture.", "Occupations of the d shells' natural orbitals, out of 1 for each spin, with U = 2.5 eV on Fe: Fe, majority 1.00 × 4, 0.99 and minority 0.99, 0.14, 0.10, 0.04 × 2.", "The electrons with a U may settle in several states, and this is the lowest that a search found in this cell. The orbitals with a U have less symmetry than the starting structure, and the atoms were free to follow."]}, "run_times": {"relaxation_and_ground_state": ["The learned potential PET-OMat, first guess at the structure, which DFT may not use (8 atoms): 8 s on 4 vCPUs (Intel Xeon).", "r²SCAN+U single point (8 atoms, 128 k-points, spin-polarised): 16 s on 4 vCPUs (Intel Xeon).", "r²SCAN+U search for the lowest filling of the orbitals, 3 runs (spin-polarised, light settings): from 8 s (16 atoms, 3×3×3 k-mesh) to 65 s (8 atoms, 32 k-points) on 4 vCPUs (Intel Xeon), summing to 91 s.", "r²SCAN+U single point, 15 runs: from 6 s (8 atoms, 128 k-points, light settings) to 29 s (32 atoms, 32 k-points, spin-polarised, light settings) on 4 vCPUs (Intel Xeon), summing to 3.6 min.", "r²SCAN+U single point, 2 runs (16 atoms, spin-polarised): 7 s (64 k-points, light settings) and 7 s (288 k-points) on 16 vCPUs (AMD EPYC).", "r²SCAN+U relaxation, 3 runs (8 atoms, 128 k-points, spin-polarised): from 18 s (4 steps) to 21 s (5 steps) on 4 vCPUs (Intel Xeon), summing to 58 s.", "r²SCAN+U relaxation (8 atoms, 576 k-points, spin-polarised, 2 steps): 9 s on 16 vCPUs (AMD EPYC).", "r²SCAN+U single point with band energies, 2 runs (16 atoms, 288 k-points, spin-polarised): 9 s (bands at 4 k-points) and 10 s (bands at 76 k-points) on 16 vCPUs (AMD EPYC).", "Together these used 37 vCPU-minutes."]}}